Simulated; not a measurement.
{"formula": "NaAg2YF6", "space_group": "C2/m", "property": "orbital make-up of the electronic states", "method": {"name": "r²SCAN, with Löwdin's projections of the states", "program": "our DFT code", "known_error": "In our tests on 61 crystals, our DFT code and VASP agreed within 0.05 eV on a centre and 1 point on a share nine times in ten, but another choice of orbitals often changes a share by 10 to 60% of itself, and typically moves a centre by 0.1 eV, or by 0.3 for an early metal's d and 0.7 for a metal's p."}, "notes": ["Our DFT code projects the states on free atoms' orbitals, made orthogonal by Löwdin's method, and our own script averages over energy, so counts and shares are approximate.", "A shell's centre is the mean energy of the middle 80% of its filled states, over all its element's atoms, and its marks are the means around their 10% and 90% points. Its count includes its share of the bonds, so a formally empty shell has one too.", "What a shell has below the lowest energy that is counted, as in the 2s bands of N, O and F, is left out, so its count can be short.", "Energies are from the valence-band top, and states are counted down to −12 eV. A shell may have gaps between its marks, so its centre is a mean and needn't be a level. Weight in a distant band can pull a mark far out, and the centre too.", "The shares of the highest filled and the lowest empty state are means over any states that are degenerate with them. Those within 0.3 eV can differ, since a flatter band nearby can outweigh that state.", "The d shell of Y is wide enough to take in part of the neighbours' states, so its weight in the filled states can be too high.", "The remaining notes are on the crystal's structure and ground state.", "r²SCAN puts Cu's and Ag's filled d levels too high, so such a compound's gap is typically 1 to 2 eV too narrow, and can close."], "caution": "Some of these results are doubtful; see the notes after them.", "values": {"filled_shells": {"Ag 4d": {"electrons_per_atom": 9.9, "centre_eV": -0.53, "lower_mark_eV": -2.4, "upper_mark_eV": -0.1}, "Y 4d": {"electrons_per_atom": 1.0, "centre_eV": -3.81, "lower_mark_eV": -4.3, "upper_mark_eV": -2.4}, "F 2p": {"electrons_per_atom": 5.7, "centre_eV": -3.19, "lower_mark_eV": -4.0, "upper_mark_eV": -1.8}}, "shares_within_0.3_eV_of_the_valence_band_top_percent": {"Ag 4d": 81, "F 2p": 18, "the rest": 1}, "shares_within_0.3_eV_of_the_conduction_band_bottom_percent": {"F 2p": 4, "Ag 4d": 2, "the rest": 94}, "shares_of_the_highest_filled_state_percent": {"Ag 4d": 78, "F 2p": 22}, "shares_of_the_lowest_empty_state_percent": {"F 2p": 3, "Ag 4d": 2, "the rest": 95}}, "structure": {"cell": {"a": 10.222, "b": 6.036, "c": 5.925, "beta": 125.19}, "sites": [["Na", "2a", 0, 0, 0], ["Ag", "4i", 0.2466, 0, 0.7711], ["Y", "2d", 0, 0.5, 0.5], ["F", "4i", 0.2583, 0, 0.3984], ["F", "8j", 0.0748, 0.2524, 0.8184]], "relaxed_in": "r²SCAN", "starting_structure": "a calculated one from the Alexandria database"}, "ground_state": {"method": "r²SCAN", "program": "our DFT code", "energy_above_hull_meV_per_atom": 79, "magnetic_order": "none"}, "notes_on_the_results": {"notes": ["The rest of the states lies in shells that aren't named, such as most elements' outer s, or in no orbital, as between the atoms. At the conduction-band bottom it is so large that the named shells are a poor description. Most metals' empty p shells aren't projected on, so their neighbours' counts and shares take in part of that weight.", "The remaining notes are on the crystal's structure and ground state.", "The crystal's relaxation began in space group P-1 with 10 atoms in the primitive cell, and ended within 0.03 Å of the higher symmetry of space group C2/m."]}, "run_times": {"this_property": ["Our DFT code, r²SCAN single point with density of states (10 atoms, 5×5×5 k-mesh, 12×12×12 k-mesh for the density of states): 58 s on 16 vCPUs (Intel Xeon)."]}}